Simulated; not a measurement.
{"formula": "CuZnF6", "space_group": "P-31c", "property": "magnetic moments under pressure", "method": {"name": "r²SCAN, from cells of slightly less and more volume with the shape and atoms relaxed, at 0 K", "program": "dft", "known_error": "In our tests of r²SCAN on three strongly magnetic metals, the net moment's fall with pressure was within 12% of the measured one in two of them, but three times too small in YFe₂, and in 29 crystals whose d ln m/d ln V was 1 or more, another meta-GGA found no magnetic order in half, and typically differed by a factor of two in the rest."}, "notes": ["The remaining notes are on the crystal's structure and ground state.", "Without a U, r²SCAN can turn an insulating oxide or halide with moments into a metal.", "r²SCAN can give a metal moments that are too large, or that the real one lacks, and can choose the wrong order."], "caution": "The crystal's structure or ground state is in some doubt; see the notes after the results.", "values": {"log_moment_slope_with_log_volume": -0.46, "hydrostatic_bulk_modulus_GPa": 52.9}, "structure": {"cell": {"a": 4.795, "c": 8.943}, "sites": [["Cu", "2b", 0, 0, 0], ["Zn", "2c", "1/3", "2/3", 0.25], ["F", "12i", 0.0215, 0.3232, 0.1195]], "relaxed_in": "r²SCAN", "starting_structure": "a calculated one from the Alexandria database"}, "ground_state": {"method": "r²SCAN", "program": "dft", "energy_above_hull_meV_per_atom": 45, "magnetic_order": "ferromagnetic"}, "notes_on_the_results": {"notes": ["With 2% less and more volume (steps of 0.02 in ln V), and the shape and atoms relaxed, in the same magnetic order, the pressure changes by +1.12 and −1.00 GPa, which is a bulk modulus of 52.9 GPa. Each 1% of volume changes a by 0.43% and c by 0.15%.", "The integral of the spin density's size, which is 0.18 μB per atom, changes by +0.88% when squeezed and by −0.95% when stretched, so d ln m/d ln V is −0.46. The net moment doesn't change.", "The remaining notes are on the crystal's structure and ground state.", "Another structure of this formula, one from Alexandria in space group R-3, lies 11 meV per atom below the crystal.", "The Cu ions lie on a symmetry axis and, by a rough count from the net moment, may have their d level partly filled. Uniform strains that split it led to no clearly lower state, but no run started from a Jahn–Teller distortion that alternates from ion to ion. So r²SCAN could have missed a gap that needs such a distortion, or an order of the orbitals or charges."]}, "run_times": {"this_property": ["r²SCAN relaxation in a fixed cell, 5 runs (16 atoms, 600 k-points, spin-polarised): from 12 s (1 step) to 72 s (4 steps) on 16 vCPUs, summing to 2.8 min."]}}